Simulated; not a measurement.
{"formula": "CsCdCo2Br8", "space_group": "R-3", "property": "magnetic ground state among collinear orders", "method": {"name": "r²SCAN+U+rVV10 (U = 2.3 eV on Co)", "program": "dft", "known_error": "On oxides and halides with a U in our tests, it told rightly whether a magnet has a net moment or is an antiferromagnet in 158 of 184, missed measured ordered moments by 0.3 μB on average, and gave an order to 10 of 11 that really have none. Its competing phases and elements may have used any of our builds. Put on one zero, their energies agreed within 0.13 meV per atom in nine of ten, but about one magnetic run in fifty ended in another state."}, "notes": ["The moments are spins alone, and a site's is that within a sphere whose radius is about 0.4 of its atom's shortest bond.", "A label such as Br1 counts that element's sites, in the structure's order."], "caution": "Some of these results are doubtful; see the notes after them.", "structure": {"cell": {"a": 6.691, "c": 28.226}, "sites": [["Cs", "3a", 0, 0, 0], ["Cd", "3b", 0, 0, 0.5], ["Co", "6c", 0, 0, 0.2487], ["Br", "6c", 0, 0, 0.3327], ["Br", "18f", 0.0115, 0.3472, 0.777]], "relaxed_in": "r²SCAN+U+rVV10 (U = 2.3 eV on Co)", "starting_structure": "a calculated one from the Alexandria database"}, "values": {"magnetic_order": "antiferromagnetic", "kind_of_order_is_decided_in_this_method": true, "net_moment_μB_per_formula_unit": 0.0, "site_moments_μB": {"Co": [2.61, -2.61], "Br1": [0.12, -0.12], "Br2": [0.05, -0.05]}, "list_of_orders": [{"order": "the ground state's order (spins opposed in 2/3 of the Co–Co pairs at 6.03 Å and 1/3 at 6.14 Å)", "energy_meV_per_magnetic_atom": -5.7}, {"order": "spins opposed in all of the Co–Co pairs at 6.03 Å and none at 6.14 Å", "energy_meV_per_magnetic_atom": -4.1}, {"order": "spins opposed in 1/3 of the Co–Co pairs at 6.03 Å and 1/3 at 6.14 Å", "energy_meV_per_magnetic_atom": -2.4}, {"order": "spins opposed in 2/3 of the Co–Co pairs at 6.03 Å and 2/3 at 6.14 Å", "energy_meV_per_magnetic_atom": -0.3}, {"order": "parallel spins", "energy_meV_per_magnetic_atom": 0}]}, "ground_state": {"method": "r²SCAN+U+rVV10", "program": "dft", "energy_above_hull_meV_per_atom": 93}, "notes_on_the_results": {"notes": ["By their coarse meshes of k-points, the list's energies can be several meV off.", "Spins are opposed in 2/3 of the Co–Co pairs at 6.03 Å and in 1/3 at 6.14 Å. The spins form (101) layers 2.9 Å apart, two up and two down. With its spins parallel, the net moment is 6.82 μB per formula unit, which counts the spin outside the spheres too.", "This is the lowest state found from 16 collinear starts. The list's distances and energies, per Co, are from rougher runs with fewer k-points, on the structure relaxed from parallel spins. With the full k-points, and relaxed only where that promised a gain, this state lies 5.7 meV per Co below parallel spins. Relaxing this order promised next to no gain, so its structure is the one to which the parallel start relaxed. The list leaves out further states, from +2.8 up.", "The electrons with a U may settle in several states, and this is the lowest that a search found in this cell.", "The ground state's Fermi level lies about 0.1 eV below a gap of about 2.7 eV, with 2 holes between them for every 24 atoms.", "The crystal comes out as a metal with its U, which suits insulators: a U favours moments, and an order of charges or orbitals that would open a gap can be missed."]}}